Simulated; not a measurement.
{"formula": "PtGeTe", "space_group": "P2_13", "property": "relaxed structure and formation energy", "method": {"name": "r²SCAN", "program": "our DFT code", "known_error": "On compounds other than oxides and halides in our tests, it missed measured formation enthalpies by 0.06 eV per atom and volumes by 1.6% on average. Its competing phases and elements may have used any of our builds. Put on one zero, their energies agreed within 0.13 meV per atom in nine of ten, but about one magnetic run in fifty ended in another state."}, "notes": ["A learned potential took the relaxation's first steps, and DFT finished it. No distortion of lower symmetry was looked for, except any that an order of spins or orbitals brings, so the crystal may be unstable against one.", "The values with spin–orbit coupling rest on a further run, with no atom moved. All the others leave it out. In our tests on six compounds, our DFT code and VASP differed by 0.01 eV per atom on average in the coupling's effect on the formation energy.", "The hull is built from a list of measured and predicted phases of these elements, in the same method. Most of those were relaxed by a learned potential and then loosely by DFT, which in a few left the potential's cell as it was.", "In our tests the cohesive energies of 22 transition metals missed by 0.4 eV per atom on average, and a compound carries its elements' errors in proportion.", "The formation energy is relative to fcc Pt, diamond Ge and trigonal Te.", "The relaxed crystal is itself among the listed phases, one from the Materials Project."], "caution": "Some of these results are doubtful; see the notes after them.", "structure": {"cell": {"a": 6.296}, "sites": [["Pt", "4a", 0.0145, 0.0145, 0.0145], ["Ge", "4a", 0.6214, 0.6214, 0.6214], ["Te", "4a", 0.3768, 0.3768, 0.3768]], "relaxed_in": "r²SCAN", "before_relaxation": {"source": "a calculated one from the Materials Project", "space_group": "P2_13", "cell": {"a": 6.294}, "sites": [["Pt", "4a", 0.014, 0.014, 0.014], ["Ge", "4a", 0.622, 0.622, 0.622], ["Te", "4a", 0.3778, 0.3778, 0.3778]]}}, "values": {"formation_energy_eV_per_atom": -0.476, "energy_above_hull_meV_per_atom": 29, "cohesive_energy_eV_per_atom": 4.42, "band_gap_eV": 0.37, "gap_is_direct": false, "least_direct_gap_eV": 0.73, "density_g_per_cm3": 10.52, "volume_Å3_per_atom": 20.8, "magnetic_order": "none", "formation_energy_with_spin_orbit_eV_per_atom": -0.459, "band_gap_with_spin_orbit_eV": 0.38, "least_direct_gap_with_spin_orbit_eV": 0.69, "dimensions_of_bonding": 3, "is_polar": false, "nearest_neighbours_Å": {"Pt–Ge": 2.54, "Ge–Te": 2.67}, "neighbours": {"Pt": "3 Ge at 2.54 Å and 3 Te at 2.70 Å", "Ge": "3 Pt at 2.54 Å and 1 Te at 2.67 Å [6 more Te at 3.52 to 3.54 Å]", "Te": "1 Ge at 2.67 Å and 3 Pt at 2.70 Å"}, "shortest_distances_of_other_pairs_Å": {"Ge–Ge": 3.86}, "lowest_mixture_of_other_formulas": [{"formula": "PtTe2", "space_group": "P-3m1", "share_of_atoms": 0.5, "formation_energy_eV_per_atom": -0.429, "structure_is_from": "the Materials Project"}, {"formula": "Pt2Ge3", "space_group": "Pnma", "share_of_atoms": 0.417, "formation_energy_eV_per_atom": -0.408, "structure_is_from": "the Materials Project"}, {"formula": "Ge", "share_of_atoms": 0.083}], "energy_above_that_mixture_meV_per_atom": -92}, "notes_on_the_results": {"notes": ["With a gap as narrow as this crystal's, r²SCAN can put the wrong valley lowest, as it does in Ge.", "Through its 3 Te, Pt shares corners with 6 Pt (Pt–Te–Pt 116°). That count leaves out Ge.", "The crystal lies 29 meV per atom above another structure of this formula, one built by analogy with a form of PtSiTe, in space group Pbca. That structure has a formation energy of −0.506 eV per atom and 21.3 Å³ per atom, and is listed with 24 atoms in its primitive cell. On its own mesh of k-points, that structure's gap is 0.2 eV in r²SCAN (a full calculation, which looks between those k-points, may find it up to 1 eV narrower, or closed).", "No moments survive from a start with parallel spins.", "The band gap is indirect, from a point near k = (0.36, 0, 0.33) to a point near k = (0.06, 0, 0). The least direct gap lies at a point near k = (0.22, 0, 0). Here k is in the reciprocal axes of the conventional cell.", "Without spin–orbit coupling, a narrow gap in r²SCAN of a compound of Sb, Te, Hg or Tl can be too wide as well as too narrow."]}, "run_times": {"relaxation_and_ground_state": ["The learned potential PET-MAD, first guess at the structure, which DFT may not use (12 atoms): 18 s on 4 vCPUs (AMD EPYC).", "Our DFT code, r²SCAN single point, 4 runs (12 atoms): from 6 s (54 k-points) to 11 s (250 k-points) on 4 vCPUs, summing to 39 s.", "Our DFT code, r²SCAN relaxation (12 atoms, 5×5×5 k-mesh, 5 steps): 30 s on 4 vCPUs (Intel Xeon Platinum 8488C).", "Our DFT code, r²SCAN single point with band energies, 4 runs (12 atoms, 5×5×5 k-mesh): from 11 s (bands at 10 k-points) to 26 s (bands at 26 k-points) on 4 vCPUs, summing to 64 s.", "Our DFT code, r²SCAN+SOC single point with band energies, 2 runs (12 atoms, 54 k-points, bands at 12 k-points): 33 to 35 s each on 4 vCPUs.", "Together these used 15 vCPU-minutes."]}}